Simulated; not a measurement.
{"formula": "La3AuSi3", "space_group": "Imm2", "property": "plasma frequency and Fermi velocity", "method": {"name": "r²SCAN", "program": "The DFT code and BoltzTraP2 26.3.1", "known_error": "In our tests on 28 metals, its plasma frequencies missed the measured ones by 13% in the median and were mostly too high, most of all in the magnets Fe and FeSn, at 1.7 and 2.6 times the measured."}, "notes": ["BoltzTraP2 interpolated the bands from 726 irreducible k-points. The sums over the Fermi surface are at 300 K, without spin–orbit coupling. The plasma frequency is Drude's, unscreened. All electrons are taken to have one mean free path λ, which isn't calculated. Correlations that make electrons heavier are left out.", "These are the figures of the magnetic order that is given, and can change much with that order.", "The remaining notes are on the crystal's structure and ground state.", "r²SCAN can give a metal moments that are too large, or that the real one lacks, and can choose the wrong order."], "structure": {"cell": {"a": 4.17, "b": 4.453, "c": 18.867}, "sites": [["La", "2a", 0, 0, 0], ["La", "2a", 0, 0, 0.3709], ["La", "2b", 0, 0.5, 0.6805], ["Au", "2b", 0, 0.5, 0.2482], ["Si", "2a", 0, 0, 0.5466], ["Si", "2a", 0, 0, 0.8244], ["Si", "2b", 0, 0.5, 0.1185]], "relaxed_in": "r²SCAN", "starting_structure": "a calculated one, made by putting other elements into a structure from the Materials Project or the Crystallography Open Database and relaxing it with the learned potential PET-OMat"}, "values": {"plasma_frequency_eV": 1.85, "rms_fermi_velocity_1e5_m_per_s": 2.71, "resistivity_times_mean_free_path_1e-16_ohm_m2": 44.1, "lowest_plasma_frequency_eV": 0.48, "highest_plasma_frequency_eV": 2.8, "resistivity_times_mean_free_path_along_best_axis_1e-16_ohm_m2": 21.5, "resistivity_times_mean_free_path_along_worst_axis_1e-16_ohm_m2": 345}, "ground_state": {"method": "r²SCAN", "program": "dft", "energy_above_hull_meV_per_atom": 28, "magnetic_order": "antiferromagnetic"}, "notes_on_the_results": {"notes": ["The plasma frequency is 2.80 eV along a, 1.48 along b and 0.48 along c, with a root mean square of 1.85. On their own k-mesh, these sums have 0.45 states per eV and atom at the Fermi level.", "The resistivity times λ is 21.5 × 10⁻¹⁶ Ω m² along a, 53.4 along b and 345 along c, with a harmonic mean of 44.1."]}, "run_times": {"this_property": ["r²SCAN single point with band energies, 7 runs (14 atoms, 256 k-points, spin-polarised): from 46 s (bands at 55 k-points) to 3.0 min (bands at 726 k-points) on 16 vCPUs (AMD EPYC), summing to 12 min.", "BoltzTraP2, band interpolation and Boltzmann transport, 4 runs (14 atoms, 16 bands): from 4 s (55 irreducible k-points) to 6 s (726 irreducible k-points) on 4 vCPUs (Intel Xeon), summing to 19 s.", "Together these used 3.1 vCPU-hours."]}}